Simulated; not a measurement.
{"formula": "NbCoAu", "space_group": "Cmcm", "property": "magnetocrystalline anisotropy and orbital moments", "method": {"name": "r²SCAN with spin–orbit coupling, in the projected form, by second variation, summed by tetrahedra", "program": "dft", "known_error": "On 20 ferromagnetic metals in our tests, given their measured structures and orders, it had the measured easy direction for 16 and the anisotropy constant within a factor of two for 10, but another order can reverse its sign. r²SCAN has no unique form for spins that can tilt. On 60 random magnets with small cells, in the DFT code but with smearing, older PAW data and coarser k-meshes, the spin–orbit part in its multicollinear form, which we trust less, differed from the projected form's by a median of 21%, and had the other sign for 6. In the projected form, second variation came within 10% of self-consistent runs for 56 of the 58 of those that had both."}, "notes": ["With so heavy an element, second variation can be a third off a self-consistent result.", "The anisotropy is for 0 K, and includes the dipolar energy. We haven't tested the orbital moments against measurements.", "The remaining notes are on the crystal's structure and ground state.", "r²SCAN puts the magnetic metals Cr, Fe and Co too low in energy beside many of their compounds, so one that has been made can seem unstable, most of all where that element is among its competing phases.", "A non-collinear magnetic order, of which none was calculated, may be lower.", "r²SCAN can give a metal moments that are too large, or that the real one lacks, and can choose the wrong order."], "caution": "The crystal's structure or ground state is in some doubt; see the notes after the results.", "structure": {"cell": {"a": 3.044, "b": 15.667, "c": 3.87}, "sites": [["Nb", "4c", 0, 0.0967, 0.25], ["Co", "4c", 0, 0.4583, 0.25], ["Au", "4c", 0, 0.2953, 0.25]], "relaxed_in": "r²SCAN", "starting_structure": "a calculated one from the Alexandria database"}, "values": {"anisotropy_constant_MJ_per_m3": 0.17, "anisotropy_energy_meV_per_magnetic_atom": 0.049, "easy_axis": "[0 0.07 1]", "hard_axis": "a", "direction_is_clear_of_the_k_point_error": true, "orbital_moments_μB": {"spins along [0 0.07 1]": {"Nb": -0.001, "Co": 0.056}, "spins along [0 −0.89 1]": {"Nb": -0.002, "Co": 0.055}}}, "ground_state": {"method": "r²SCAN", "program": "dft", "energy_above_hull_meV_per_atom": 53, "magnetic_order": "antiferromagnetic"}, "notes_on_the_results": {"notes": ["In the calculated order, spins are opposed in half of the Co–Co pairs at 2.33 Å and in none at 3.04 Å. The real crystal's pattern can be another.", "Spin–orbit coupling is added to the collinear state by second variation. In r²SCAN the spin moments within atomic spheres are Nb ±0.06, Co ±1.28 μB.", "The easiest direction is [0 0.07 1]. Spins along [0 −0.89 1] cost 0.049 meV per magnetic atom more, and along a, the hardest, 0.098. The barrier between the first two is K = 0.172 MJ/m³, to within about 0.048 from the k-points and how they are summed. The order has less symmetry than the crystal, and these directions are for one of its domains.", "In meV per magnetic atom, the energy along [0 −0.89 1] less that along [0 0.07 1] is made of +0.067 from spin–orbit coupling in second variation with smearing, −0.020 from removing the smearing and +0.002 from the dipolar fields between the atoms (without a sample's shape). Half the change in each element's spin–orbit energy is Nb +0.053, Co +0.028, Au −0.002. That splits what two elements cause together equally between them, and would add up to the first part if second order were exact.", "Orbital moments are means over a site's atoms, projected on orthogonalised (Löwdin) atomic orbitals, in second variation, and positive where parallel to the atom's spin.", "The dipolar part is summed over the spin density of the run without spin–orbit coupling. It leaves out each atom's field on itself, taking an atom to be all the points that lie nearest to it.", "In its projected form, r²SCAN sees the spin density only along the direction that is being tested, so a tilt of the spins away from that direction has no exchange field.", "The finest k-mesh has 1,920 points. The directions' energies are summed on it by tetrahedra, which have no smearing but converge more slowly with the k-mesh. The density, the spin and orbital moments and the elements' shares have a Gaussian smearing of 0.1 eV. The PAW data and the cutoff, of 561 eV, are the defaults of the DFT code.", "The remaining notes are on the crystal's structure and ground state.", "In its magnetic order, a distortion strains the crystal by up to 1.0% and shifts atoms by up to 0.04 Å, which is averaged out in the structure that is given."]}, "run_times": {"this_property": ["r²SCAN single point (12 atoms, 240 k-points, spin-polarised): 23 s on 8 vCPUs (Intel Xeon).", "NumPy and SciPy, dipolar sum over the spin density: 3 s on 8 vCPUs (Intel Xeon).", "r²SCAN single point with force-theorem magnetic anisotropy, continued from the converged state (12 atoms, 240 k-points, 1,920-point k-mesh for the non-self-consistent bands, spin-polarised): 6.8 min on 8 vCPUs (Intel Xeon).", "Together these used 58 vCPU-minutes."]}}